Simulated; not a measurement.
{"fragment": "CH2CH2I", "formula": "C2H4I", "covered_by": "(Cp)*, 3 in the cell, or 1.9 a nm²", "abbreviations": {"Cp": "cyclopentadienyl, C5H5"}, "face": "Rh(111)", "about": "Part of a network of reactions for the thermal atomic layer deposition of Rh on itself. The slab was cut from the crystal at rev-vdW-DF2's lattice (a = 3.811 Å), and is 6.6 Å thick, with its lowest 50% of atoms held. In rev-vdW-DF2's tests of this slab with Cl, CO and an adatom, a finer k-mesh than the energies' moved an energy of adsorption by up to 0.01 eV (0.6%), a wider cell (where the site was the same) by 0.04 eV (2.1%), and more held layers by 0.06 eV (3.0%), where the percentages are of those energies' mean size. The clean slab has no moment in rev-vdW-DF2, but r²SCAN+rVV10 has a magnetic state that is 3 meV an atom lower, which isn't used.", "method": "Plane-wave PAW DFT in our DFT code. rev-vdW-DF2 made the structures and vibrations, from starts that learned potentials proposed, and r²SCAN+rVV10, optB88-vdW and RPBE are single points on those structures. optB88-vdW is close kin to rev-vdW-DF2, so their agreement shows little. RPBE has no dispersion, so it binds large fragments too weakly, to the slab and to each other. A star marks what is adsorbed. Energies are electronic, with no zero-point energy unless they say so. PET-MAD ran with D3 dispersion. The slab is Rh100, with its lowest 50 atoms held, in a cell of 1.57 nm² by 25 Å, with a dipole correction. Its k-mesh is 2×2 shifted for structures and 3×3 for energies, which are extrapolated from a Gaussian smearing of 0.2 eV. Each energy had a search for lower electronic states. rev-vdW-DF2's also tested for a magnet, and the other methods have spin only where it found one. In a bond or a structure the slab's atoms are marked (s) and the layer's (l), and z is from the slab's highest atom under the layer alone. Atoms count as bonded within 1.22 times the sum of their covalent radii plus 0.1 Å, and hollows of different stacking aren't told apart. Wavenumbers are with the slab held still, so by the reduced mass the stretch of a bond to one of its atoms is too low, by up to about half where that atom is much the lighter. The layer is held still too, so the stretch of a heavy atom's bond to one of its light atoms can be several times too low. The layer's copies are spectators, and whatever the equation names is added to them. Every structure has that same count, which stay whole on the slab but are arranged anew, and its energy is taken against the layer alone, as its own search arranged it, which needn't be the lowest way. What is added can squeeze the spectators into the rest of a small cell, which can cost more than on a wide face at this coverage. Only a metal atom that is added, bare or in a complex, may bond to spectators, and not if one of its ligands is their like. Any other bond to one counts as another species, and so as another step. Whether such a layer would form, or last at a process's temperature, isn't tested here.", "the_layer_alone_in_rev-vdW-DF2": {"copies_by_their_bonds": {"C to 1 Rh (×5)": 3}}, "known_errors": ["Against 9 binding energies of H, O and small molecules on Ru, Rh and Ir, derived from measurements, the mean absolute error was 0.33 eV (29% of the mean size) in rev-vdW-DF2, 0.49 (43%) in r²SCAN+rVV10, 0.33 (29%) in optB88-vdW and 0.29 (25%) in RPBE. In rev-vdW-DF2, all of them were too strong. RPBE's error is mostly that of NH₃ and two alkanes, which it binds too weakly or not at all. In rev-vdW-DF2, 7 differences between them of over 0.2 eV (0.61 on average) were 25% off, and 100% had the right sign. So rev-vdW-DF2 missed our pass mark (0.2 eV and 25%, with differences under 50% off and 85% right in sign). Trends between faces are barely tested. No measured case had a halogen, a precursor or a large ligand, or was on Mo or a compound.", "That check is of clean faces. Among spectators only two values were checked, water's binding among O on Ru and CO's barrier to burning among O on Rh (with 0.44 of a layer, against the measured 0.5), and the mean absolute error was 0.18 eV (20% of the mean size) in rev-vdW-DF2, 0.33 (37%) in r²SCAN+rVV10, 0.18 (21%) in optB88-vdW and 0.27 (30%) in RPBE. These are too few for a pass.", "A lower arrangement may exist. A fragment that is no step's reactant has seldom had such a start.", "Of 161 random states and tops on covered faces, a search twice as long from another seed found one lower by over 0.1 eV for 29 (18%), by 1.12 eV at most, and only a higher one for 25. It found one for 1 of the 2 that had none.", "In 14 random cases with no spin in the narrower cells, VASP's r²SCAN+rVV10 gave the saddles' heights over their two ends within 0.008 eV of this program's on average (1.0% of their mean size), and 0.04 eV at worst."], "search": "The learned potential PET-MAD relaxed 73 starts, and then 32 changes to the lowest. Some were set aside, as it broke up (18 starts); it bonded to a spectator (2 starts). Another learned potential relaxed the lowest again. DFT relaxed 4 of the proposed structures.", "reaction": "2 CH4(g) + HI(g) → CH2CH2I* + 2.5 H2(g)", "its_energy_eV": {"covered": {"rev-vdW-DF2": 0.73, "r²SCAN+rVV10": 0.69, "optB88-vdW": 0.65, "RPBE": 2.28, "range": "1.63 eV, 150% of their mean size (0.08 eV without RPBE)", "signs": "agree"}}, "in_rev-vdW-DF2": {"bonded": "C to 1 Rh; I to 1 Rh", "bonds_to_the_slab_Å": {"C1–Rh(s)": [2.1], "I7–Rh(s)": [2.6]}, "own_bonds_Å": {"C1–H2": 1.1, "C1–H3": 1.11, "C1–C4": 1.5, "C4–H5": 1.1, "C4–H6": 1.1, "C4–I7": 2.24}, "bader_charge_e": -0.06, "bader_charges_e": {"C1": -0.1, "H2": -0.0, "H3": 0.01, "C4": -0.12, "H5": 0.04, "H6": 0.03, "I7": 0.1}, "work_function_eV": {"the_layer_alone": 4.02, "with_it": 3.83}, "wavenumbers_cm-1": "28 48 76 109 174 267 386 442 591 773 947 973 1018 1101 1189 1355 1383 2858 2933 2940 3005", "to_the_nearest_spectators_Å": ["H5–H(l) 2.89", "I7–H(l) 3.26", "I7–H(l) 3.28"], "structure_Å": "C1 0.00 0.00 2.09; H2 -0.96 -0.46 2.40; H3 -0.07 1.09 2.28; C4 1.14 -0.52 2.91; H5 2.11 -0.06 2.67; H6 0.96 -0.53 4.00; I7 1.52 -2.68 2.47; Rh(s) 0.15 -0.15 0.00; Rh(s) 1.51 -2.50 -0.12; H(l) 4.78 1.01 2.39; H(l) -1.38 -4.17 2.43; H(l) 4.43 -4.20 2.44"}, "notes": ["On the clean face it relaxed to C2H4* + I*.", "Some of the clean face's values are from a cell of another width."], "doubts": ["Some of these results are doubtful; see the notes after them."], "notes_on_the_results": {"doubts": ["In rev-vdW-DF2 3 of 4 starts of CH2CH2I* didn't stay as they were. The lowest of those became C2H4* + I*, 1.45 eV below the given state, which may be short-lived."]}, "run_times": ["a search for a fragment's layers with the learned potential PET-MAD (160 atoms): 1,438 s on 16 vCPUs (AMD EPYC).", "anneals by molecular dynamics, and relaxations with a learned potential, and not DFT (130 atoms): 100 s on one shared H100.", "relaxations with a learned potential, and not DFT, 2 runs (130 to 137 atoms): 1 to 2 s each on one shared H100.", "rev-vdW-DF2 relaxation of a slab in our DFT code, 8 runs (130 to 137 atoms): 118 to 1,144 s each on 16 vCPUs (AMD EPYC, Intel Xeon).", "rev-vdW-DF2 single point on a slab in our DFT code, with a search for lower electronic states, 3 runs (130 to 137 atoms): 117 to 813 s each on 16 vCPUs (AMD EPYC).", "a search for a fragment's poses with the learned potential PET-MAD (107 atoms): 522 s on 16 vCPUs (Intel Xeon).", "a search for a fragment's poses among spectators with the learned potential PET-MAD (137 atoms): 487 s on 16 vCPUs (AMD EPYC).", "r²SCAN+rVV10 single point on a slab in our DFT code, with a search for lower electronic states, 2 runs (130 to 137 atoms): 287 to 1,038 s each on 16 vCPUs (AMD EPYC, Intel Xeon).", "optB88-vdW single point on a slab in our DFT code, with a search for lower electronic states, 2 runs (130 to 137 atoms): 89 to 170 s each on 16 vCPUs (AMD EPYC, Intel Xeon).", "RPBE single point on a slab in our DFT code, with a search for lower electronic states, 2 runs (130 to 137 atoms): 79 to 493 s each on 16 vCPUs (AMD EPYC, Intel Xeon).", "rev-vdW-DF2 force constants of an adsorbate by finite differences in our DFT code, 2 runs (137 atoms): 965 to 1,378 s each on 16 vCPUs (AMD EPYC, Intel Xeon)."]}